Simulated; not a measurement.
{"material": "Amm2 La₄O₄Se₃(110) on Ia-3 AgSbF₆(110)", "family": "junctions of semiconductors and insulators", "design": {"substrate": "AgSbF6", "film": "La4O4Se3", "fit": 1}, "method": "One abrupt interface between two stoichiometric slabs in vacuum, at 0 K, with the film strained to the substrate. Indices are on the axes of each space group's standard setting. Each crystal was relaxed beforehand in r²SCAN+rVV10 in VASP. The learned potential PET-MAD ranked its faces and endings, and with D3 chose the arrangement, and but for magnetic metals and some other magnets set the film's thinning and inner displacements and each slab's far face, which DFT holds as they are. r²SCAN+rVV10 in our DFT code (PAW, 480 eV, dipole correction) relaxed up to 6 Å on each side of the interface, and the same atoms of each slab alone, for up to three pairs of endings. The values are those of the pair with the highest work of separation less the cost of its two cuts, which is the potential's less what the bare slabs gain in DFT. Band edges are those of the unstrained bulk crystals in HSE06, plus any spin–orbit shift from r²SCAN in VASP, lined up by the atoms' potentials in each slab's middle, and followed to the interface along any field there.", "check_against_measurements": {"summary": "The valence offsets were compared with published measurements on 103 pairs, whatever face was measured, and the conduction offsets on 40, many of them derived from measured gaps. They were 0.91 and 0.93 eV off (root mean square). Half of the valence offsets were within 0.38 eV, but 19 missed by over 1 eV, and the worst by 3.9 eV. Sorted afterwards, those with a face that is said to be made neutral by a partly filled plane, or with a warning of a field, did no better than predicting no change, and those with a gap of over 6 eV were about 1.2 eV off. The work and the dipole are unchecked. About a fifth of the library was added after this comparison: most of its magnets, ordered alloys and semimetals, every crystal of over 24 atoms, and those with Pr, Nd or a noble gas.", "properties": {"valence offset": {"bar": "missed, with a mean error in a change of 0.92 eV, against a bar of 0.35 and 1.76 for predicting no change", "least_change_taken_as_resolved": "0.95 eV"}, "conduction offset": {"bar": "missed, with a mean error in a change of 0.70 eV, against a bar of 0.35 and 1.42 for predicting no change", "least_change_taken_as_resolved": "0.95 eV"}}}, "known_limit": "Our DFT code often warns that a k-mesh, which is shifted off Γ, lacks the crystal's symmetry. For 107 bulk crystals with that warning, the HSE06 gaps were within 0.1 eV of VASP's. Its effect on the slabs is untested.", "warnings": ["Only those faces of AgSbF₆ that have small cells were tried, so it may have one of lower energy.", "Nothing tests how far the two crystals would react in time, or whether this interface could be grown. Other faces, endings or oxygen contents can give very different values."], "caution": "Some of these results are doubtful; see the notes after them.", "substrate": {"formula": "AgSbF6", "space_group": "Ia-3", "lattice_lengths_A": [9.587, 9.587, 9.587], "face": "(110)", "cells_in_the_ending": 1, "outer_planes_before_relaxing": "F, F₂ at 0.5 Å, F₂ at 1.3 Å, Ag₂Sb₂F at 1.7 Å (the cut goes through a plane of F₃, and leaves it partly filled, with F)", "on_the_relaxed_bare_face": "each element's outermost atom lies at a depth of 0.0 Å for F, 1.8 Å for Sb and 2.0 Å for Ag", "hse06_gap_eV": 3.34, "r2scan_rvv10_gap_without_spin_orbit_coupling_eV": 2.0, "spin_orbit_coupling_included": true, "bare_ionisation_energy_eV": 9.07, "bare_electron_affinity_eV": 5.73}, "film": {"formula": "La4O4Se3", "space_group": "Amm2", "lattice_lengths_A": [8.534, 4.092, 13.157], "face": "(110)", "cells_in_the_ending": 1, "outer_planes_before_relaxing": "LaO, Se at 0.4 Å, La₂O₂Se at 0.9 Å, Se at 1.5 Å (the cut goes through a plane of La₂O₂, and leaves it partly filled, with LaO)", "on_the_relaxed_bare_face": "each element's outermost atom lies at a depth of 0.0 Å for Se, 0.6 Å for O and 0.7 Å for La", "note": "The lattice lengths are the unstrained crystal's, and the bare levels the strained film's.", "hse06_gap_eV": 2.23, "r2scan_rvv10_gap_without_spin_orbit_coupling_eV": 1.81, "spin_orbit_coupling_included": true, "bare_ionisation_energy_eV": 5.23, "bare_electron_affinity_eV": 3.0}, "fit": "1 cell of La₄O₄Se₃(110) on 2 of AgSbF₆(110), with [1-10] along [001], in 130.0 Å² and 302 atoms; the film is strained by +3.0% and +1.3% in the plane and −1.5% along its normal", "values": {"valence_offset_eV": 3.1, "conduction_offset_eV": 2.0, "work_of_separation_J_per_m2": 1.11, "shortest_distance_across_A": 1.88, "interface_dipole_eV": -0.73, "alignment": "staggered (type II), with the lower conduction edge in AgSbF₆ and the higher valence edge in La₄O₄Se₃"}, "standard_errors": {"valence_offset_eV": 0.2, "conduction_offset_eV": 0.2, "interface_dipole_eV": 0.2}, "definitions": {"valence_offset_eV": "The film's valence edge less the substrate's.", "conduction_offset_eV": "The film's conduction edge less the substrate's.", "work_of_separation_J_per_m2": "The energy to part the interface into two relaxed slabs, with the film still strained.", "shortest_distance_across_A": "The shortest distance between an atom of the substrate and one of the film.", "interface_dipole_eV": "How far joining raises the film's levels against the substrate's, from where a common vacuum level puts them.", "standard_errors": "Rough allowances for tied endings, a field in a slab, charge in r²SCAN's bands or a semimetal's gap on the k-mesh. They aren't statistical, and leave out the method's own error."}, "search": ["the learned potential PET-MAD, with D3's dispersion, relaxed 32 placings, and has a work of separation of 1.29 J/m² for this one", "AgSbF₆ ends, before relaxing and in one cell of its face, in F, F₂ at 0.5 Å, F₂ at 1.3 Å, Ag₂Sb₂F at 1.7 Å (the cut goes through a plane of F₃, and leaves it partly filled, with F)", "La₄O₄Se₃ ends, before relaxing and in one cell of its face, in LaO, Se at 0.4 Å, La₂O₂Se at 0.9 Å, Se at 1.5 Å (the cut goes through a plane of La₂O₂, and leaves it partly filled, with LaO)"], "other_endings": [], "bonding": "shortest distance across 1.88 Å (O–Sb, the film's atom first); contacts within 1.17 times their covalent radii and 0.7 Å of both atoms' shortest: O–Sb 0.8 per nm² at 1.88 Å, La–F 7.7 per nm² at 2.47–3.07 Å, Se–Ag 1.5 per nm² at 2.49 Å", "structure": {"cell_A": [[5.535, 7.828, 0.0], [-11.071, 7.828, 0.0], [0.0, 0.0, 53.76]], "symbols": "F F F F F F Ag Ag Sb Sb F F F F F F F F F F F F Ag Ag Sb Sb F F F F F F F F F F F F Ag Ag Sb Sb F F F F F F F F F F F F Ag Ag Sb Sb F F F F F F F F F F F F Ag Ag Sb Sb F F F F F F F F F F F F Ag Ag Sb Sb F F F F F F F F F F F F Ag Ag Sb Sb F F F F F F F F F F F F Ag Ag Sb Sb F F F F F F F F F F F F Ag Ag Sb Sb F F F F F F F F F F F F Ag Ag Sb Sb F F F F F F F F F F F F Ag Ag Sb Sb F F F F F F F F F F F F Ag Ag Sb Sb F F F F F F O La Se La La O O Se Se La O O La Se La La O O Se Se La O O La Se La La O O Se Se La O O La Se La La O O Se Se La O O La Se La La O O Se Se La O O La Se La La O O Se Se La O O La Se La La O O Se Se La O O La Se La La O O Se Se La O O La Se La La O O Se Se La O O La Se La La O O Se Se La O", "substrate_atoms": 192, "positions_from_the_learned_potential_A": [[0.07, 5.85, 7.33], [-5.54, 10.63, 7.7], [-6.1, 7.98, 8.11], [-2.18, 5.53, 8.8], [-0.12, 3.69, 8.94], [-3.86, 8.91, 9.01], [1.14, 1.67, 9.68], [3.84, 6.22, 9.36], [-5.69, 9.49, 9.17], [-0.3, 5.57, 9.14], [-7.52, 9.98, 9.4], [-0.41, 7.45, 9.44], [1.57, 5.63, 9.58], [-5.19, 10.87, 10.39], [-5.81, 8.3, 10.69], [-5.67, 15.02, 10.95], [-0.65, 5.33, 11.0], [1.64, 3.37, 11.29], [-7.21, 12.72, 11.51], [-0.57, 1.71, 12.11], [-9.28, 8.33, 12.35], [-7.17, 10.26, 12.46], [-1.69, 3.87, 12.6], [-6.9, 7.89, 12.81], [2.75, 3.93, 12.73], [5.53, 7.83, 12.74], [1.64, 5.46, 12.96], [3.73, 7.33, 13.09], [-5.0, 13.94, 13.33], [1.64, 2.94, 13.92], [-7.18, 12.29, 14.16], [-5.0, 10.12, 14.33], [0.14, 0.62, 14.52], [0.14, 7.11, 14.68], [-0.54, 4.49, 14.93], [-7.34, 9.72, 15.51], [-5.4, 7.92, 15.76], [1.8, 5.32, 15.87], [4.15, 5.87, 16.12], [1.38, 1.96, 16.12], [0.0, 5.87, 16.12], [-5.54, 9.79, 16.12], [-1.8, 6.43, 16.36], [-5.67, 11.65, 16.48], [-3.73, 9.85, 16.72], [0.54, 7.25, 17.31], [-0.14, 4.63, 17.55], [-8.44, 11.12, 17.72], [-6.08, 9.45, 17.91], [4.41, 7.28, 18.07], [-9.95, 8.8, 18.32], [2.23, 5.64, 18.9], [-6.5, 12.23, 19.15], [-1.64, 6.31, 19.26], [-6.92, 7.83, 19.51], [-1.38, 3.91, 19.51], [5.54, 7.83, 19.51], [2.77, 3.91, 19.51], [-3.89, 9.34, 19.75], [0.96, 3.42, 19.87], [-7.76, 10.02, 20.11], [4.41, 6.86, 20.7], [-9.95, 8.37, 20.94], [0.54, 6.21, 21.1], [2.91, 4.54, 21.3], [-5.4, 11.03, 21.46], [-6.08, 8.4, 21.71], [-1.9, 5.89, 22.32], [-0.0, 4.02, 22.51], [-3.63, 9.21, 22.6], [-9.43, 10.1, 22.32], [4.07, 6.29, 22.93], [-5.43, 9.76, 22.88], [-0.09, 5.88, 22.87], [-7.24, 10.24, 23.27], [-0.15, 7.74, 23.32], [1.72, 5.88, 23.51], [-4.89, 11.04, 24.16], [-5.52, 8.42, 24.26], [-5.6, 15.03, 24.79], [-0.62, 5.54, 24.69], [1.58, 3.0, 24.62], [-7.15, 12.49, 24.79], [-0.61, 1.64, 25.93], [-9.36, 8.17, 26.69], [-7.26, 9.91, 26.06], [-1.69, 3.83, 26.38], [1.1, 7.76, 25.63], [-8.28, 11.49, 25.9], [5.31, 7.73, 26.62], [1.65, 5.24, 26.13], [3.44, 7.22, 26.64], [-5.27, 13.78, 27.1], [1.53, 3.02, 27.28], [-7.4, 12.13, 27.46], [1.45, 8.08, 28.48], [-8.23, 5.85, 7.33], [-2.77, 2.81, 7.7], [2.2, 7.98, 8.11], [-4.95, 13.36, 8.8], [-2.89, 11.51, 8.94], [-1.09, 1.08, 9.01], [-1.63, 9.5, 9.68], [-4.46, 6.22, 9.36], [2.61, 9.49, 9.17], [-3.07, 13.4, 9.14], [0.78, 9.98, 9.4], [-8.72, 7.45, 9.44], [-6.74, 5.63, 9.58], [-2.42, 3.04, 10.39], [2.5, 8.3, 10.69], [-2.9, 7.19, 10.95], [-3.42, 13.15, 11.0], [-1.13, 11.19, 11.29], [-4.44, 4.9, 11.51], [-3.34, 9.53, 12.11], [-0.97, 8.33, 12.35], [1.13, 10.26, 12.46], [-4.46, 11.7, 12.6], [1.4, 7.89, 12.81], [-5.55, 3.93, 12.73], [-2.77, 7.83, 12.74], [-6.66, 5.46, 12.96], [-4.57, 7.33, 13.09], [-2.23, 6.11, 13.33], [-1.12, 10.77, 13.92], [-4.41, 4.46, 14.16], [-2.23, 2.29, 14.33], [-2.63, 8.45, 14.52], [-8.16, 7.11, 14.68], [-3.31, 12.32, 14.93], [0.96, 9.72, 15.51], [2.91, 7.92, 15.76], [-6.5, 5.32, 15.87], [-4.15, 5.87, 16.12], [-1.38, 9.79, 16.12], [-2.77, 13.7, 16.12], [2.77, 9.79, 16.12], [-4.57, 14.25, 16.36], [-2.91, 3.82, 16.48], [-0.96, 2.02, 16.72], [-7.76, 7.25, 17.31], [-2.91, 12.46, 17.55], [-0.14, 11.12, 17.72], [2.23, 9.45, 17.91], [-3.89, 7.28, 18.07], [-1.64, 8.8, 18.32], [-6.08, 5.64, 18.9], [-3.73, 4.41, 19.15], [-4.41, 14.14, 19.26], [1.38, 7.83, 19.51], [-4.15, 11.74, 19.51], [-2.77, 7.83, 19.51], [0.0, 11.74, 19.51], [-1.12, 1.51, 19.75], [-1.8, 11.25, 19.87], [0.54, 10.02, 20.11], [-3.89, 6.86, 20.7], [-1.64, 8.37, 20.94], [-7.76, 6.21, 21.1], [-5.4, 4.54, 21.3], [-2.63, 3.2, 21.46], [2.23, 8.4, 21.71], [-4.67, 13.68, 22.32], [-2.74, 11.83, 22.49], [-0.87, 1.4, 22.6], [-1.19, 10.03, 22.51], [-4.29, 6.11, 22.88], [-2.67, 1.94, 22.87], [-2.86, 13.68, 22.87], [1.07, 10.26, 23.27], [-8.47, 7.71, 23.32], [-6.59, 5.86, 23.54], [-2.15, 3.28, 24.13], [2.82, 8.46, 24.27], [-2.93, 7.22, 24.62], [-3.35, 13.32, 24.69], [-1.1, 11.11, 24.8], [-4.48, 4.94, 25.21], [-3.26, 9.58, 25.86], [-1.08, 8.08, 26.49], [1.07, 10.18, 26.13], [-3.89, 11.81, 26.89], [-7.24, 7.46, 25.62], [-0.08, 11.7, 26.28], [-3.01, 7.8, 26.41], [-6.84, 5.29, 26.59], [-4.86, 7.56, 26.7], [-2.64, 6.07, 27.07], [-1.23, 10.61, 27.41], [-4.68, 4.28, 27.87], [-2.86, 8.46, 28.27], [-2.71, 8.64, 46.35], [-6.44, 5.62, 46.17], [-5.72, 10.84, 46.43], [-5.59, 13.92, 45.25], [-2.6, 6.76, 45.5], [-1.08, 11.44, 45.58], [1.25, 3.19, 45.4], [2.36, 9.33, 45.48], [-6.62, 8.81, 45.41], [-3.03, 10.22, 44.86], [3.59, 5.65, 44.55], [-4.73, 5.65, 44.89], [-0.5, 2.4, 44.46], [0.13, 7.12, 44.29], [0.59, 11.1, 43.84], [-8.14, 11.26, 44.04], [5.26, 7.82, 43.89], [-3.31, 8.07, 43.7], [-8.26, 6.15, 43.95], [-1.16, 5.27, 43.22], [2.97, 7.2, 42.92], [-1.45, 10.34, 42.91], [1.2, 2.36, 42.74], [-5.31, 7.11, 42.81], [-4.86, 11.8, 42.56], [-9.93, 8.02, 41.9], [-1.76, 8.17, 41.92], [-5.35, 4.83, 42.04], [2.57, 5.02, 41.93], [-2.35, 2.67, 41.85], [-6.19, 9.94, 41.54], [-1.92, 11.87, 41.13], [4.6, 7.19, 41.08], [-3.79, 7.12, 41.04], [0.67, 3.89, 41.01], [1.14, 8.55, 40.66], [-3.84, 4.88, 40.15], [-6.83, 12.84, 40.15], [0.69, 1.64, 40.15], [-2.37, 9.66, 40.15], [-7.37, 7.27, 40.14], [-0.2, 6.73, 39.62], [4.09, 8.71, 39.29], [-0.42, 11.83, 39.26], [2.26, 3.94, 39.22], [-4.35, 8.54, 39.19], [-3.88, 13.19, 38.84], [-8.86, 9.53, 38.34], [-0.78, 9.65, 38.33], [-4.32, 6.28, 38.34], [3.68, 6.48, 38.33], [-1.32, 4.08, 38.32], [-5.22, 11.37, 37.8], [-6.46, 5.52, 37.48], [0.1, 0.82, 37.45], [-2.75, 8.58, 37.4], [1.7, 5.36, 37.37], [2.18, 10.01, 37.03], [-2.81, 6.34, 36.52], [-5.79, 14.3, 36.52], [1.73, 3.1, 36.52], [-1.33, 11.13, 36.52], [-6.33, 8.73, 36.51], [0.84, 8.19, 35.99], [-0.41, 2.34, 35.66], [-4.92, 5.47, 35.63], [3.3, 5.4, 35.59], [-3.32, 10.0, 35.56], [-8.38, 6.83, 35.21], [-7.83, 10.99, 34.7], [0.26, 11.12, 34.7], [-3.29, 7.74, 34.7], [4.72, 7.95, 34.7], [-0.28, 5.55, 34.69], [-4.18, 12.84, 34.17], [-5.44, 6.94, 33.8], [1.14, 2.28, 33.84], [-1.72, 10.04, 33.78], [2.77, 6.84, 33.76], [-2.3, 3.74, 33.43], [-1.86, 7.74, 32.89], [-10.28, 7.89, 32.89], [2.76, 4.55, 32.88], [-5.87, 4.77, 32.9], [-5.28, 10.23, 32.99], [1.98, 9.7, 32.43], [0.63, 3.8, 32.05], [-3.91, 6.95, 32.09], [4.36, 6.89, 32.01], [-2.21, 11.44, 31.84], [-7.44, 8.36, 31.55], [-6.81, 12.5, 31.02], [-4.3, 4.85, 30.74], [-2.25, 9.08, 31.02], [0.26, 1.53, 31.08], [0.81, 7.18, 31.4], [-8.71, 6.49, 30.47], [-4.52, 8.45, 30.3], [2.06, 3.75, 30.13], [-0.5, 11.15, 30.34], [3.69, 8.33, 30.19], [-1.09, 5.53, 30.07], [-0.62, 9.2, 29.42], [-9.38, 9.32, 29.32], [3.48, 6.17, 29.52], [-4.89, 6.52, 29.56], [-4.38, 11.45, 29.4], [-1.76, 3.48, 28.9], [1.59, 5.58, 28.67], [-0.26, 0.54, 28.41]], "relaxed_positions_A": [[0.07, 5.85, 7.33], [-5.54, 10.63, 7.7], [-6.1, 7.98, 8.11], [-2.18, 5.53, 8.8], [-0.12, 3.69, 8.94], [-3.86, 8.91, 9.01], [1.14, 1.67, 9.68], [3.84, 6.22, 9.36], [-5.69, 9.49, 9.17], [-0.3, 5.57, 9.14], [-7.52, 9.98, 9.4], [-0.41, 7.45, 9.44], [1.57, 5.63, 9.58], [-5.19, 10.87, 10.39], [-5.81, 8.3, 10.69], [-5.67, 15.02, 10.95], [-0.65, 5.33, 11.0], [1.64, 3.37, 11.29], [-7.21, 12.72, 11.51], [-0.57, 1.71, 12.11], [-9.28, 8.33, 12.35], [-7.17, 10.26, 12.46], [-1.69, 3.87, 12.6], [-6.9, 7.89, 12.81], [2.75, 3.93, 12.73], [5.53, 7.83, 12.74], [1.64, 5.46, 12.96], [3.73, 7.33, 13.09], [-5.0, 13.94, 13.33], [1.64, 2.94, 13.92], [-7.18, 12.29, 14.16], [-5.0, 10.12, 14.33], [0.14, 0.62, 14.52], [0.14, 7.11, 14.68], [-0.54, 4.49, 14.93], [-7.34, 9.72, 15.51], [-5.4, 7.92, 15.76], [1.8, 5.32, 15.87], [4.15, 5.87, 16.12], [1.38, 1.96, 16.12], [0.0, 5.87, 16.12], [-5.54, 9.79, 16.12], [-1.8, 6.43, 16.36], [-5.67, 11.65, 16.48], [-3.73, 9.85, 16.72], [0.54, 7.25, 17.31], [-0.14, 4.63, 17.55], [-8.44, 11.12, 17.72], [-6.08, 9.45, 17.91], [4.41, 7.28, 18.07], [-9.95, 8.8, 18.32], [2.23, 5.64, 18.9], [-6.5, 12.23, 19.15], [-1.64, 6.31, 19.26], [-6.92, 7.83, 19.51], [-1.38, 3.91, 19.51], [5.54, 7.83, 19.51], [2.77, 3.91, 19.51], [-3.89, 9.34, 19.75], [0.96, 3.42, 19.87], [-7.76, 10.02, 20.11], [4.41, 6.86, 20.7], [-9.95, 8.37, 20.94], [0.54, 6.21, 21.1], [2.91, 4.54, 21.3], [-5.4, 11.03, 21.46], [-6.08, 8.4, 21.71], [-1.87, 5.89, 22.27], [0.01, 4.03, 22.48], [-3.66, 9.21, 22.57], [-9.5, 10.05, 22.42], [4.09, 6.36, 23.01], [-5.45, 9.77, 22.88], [-0.08, 5.89, 22.88], [-7.26, 10.25, 23.21], [-0.16, 7.75, 23.29], [1.72, 5.88, 23.49], [-4.89, 11.06, 24.13], [-5.55, 8.44, 24.25], [-5.58, 15.04, 24.78], [-0.63, 5.52, 24.66], [1.59, 3.06, 24.65], [-7.19, 12.48, 24.78], [-0.57, 1.62, 25.85], [-9.31, 8.19, 26.58], [-7.25, 9.96, 26.01], [-1.83, 3.64, 26.48], [1.2, 7.77, 25.85], [-8.29, 11.53, 25.95], [5.38, 7.75, 26.62], [1.64, 5.25, 26.17], [3.51, 7.24, 26.61], [-5.19, 13.79, 27.01], [1.57, 3.01, 27.32], [-7.37, 12.18, 27.46], [1.23, 7.96, 28.27], [-8.23, 5.85, 7.33], [-2.77, 2.81, 7.7], [2.2, 7.98, 8.11], [-4.95, 13.36, 8.8], [-2.89, 11.51, 8.94], [-1.09, 1.08, 9.01], [-1.63, 9.5, 9.68], [-4.46, 6.22, 9.36], [2.61, 9.49, 9.17], [-3.07, 13.4, 9.14], [0.78, 9.98, 9.4], [-8.72, 7.45, 9.44], [-6.74, 5.63, 9.58], [-2.42, 3.04, 10.39], [2.5, 8.3, 10.69], [-2.9, 7.19, 10.95], [-3.42, 13.15, 11.0], [-1.13, 11.19, 11.29], [-4.44, 4.9, 11.51], [-3.34, 9.53, 12.11], [-0.97, 8.33, 12.35], [1.13, 10.26, 12.46], [-4.46, 11.7, 12.6], [1.4, 7.89, 12.81], [-5.55, 3.93, 12.73], [-2.77, 7.83, 12.74], [-6.66, 5.46, 12.96], [-4.57, 7.33, 13.09], [-2.23, 6.11, 13.33], [-1.12, 10.77, 13.92], [-4.41, 4.46, 14.16], [-2.23, 2.29, 14.33], [-2.63, 8.45, 14.52], [-8.16, 7.11, 14.68], [-3.31, 12.32, 14.93], [0.96, 9.72, 15.51], [2.91, 7.92, 15.76], [-6.5, 5.32, 15.87], [-4.15, 5.87, 16.12], [-1.38, 9.79, 16.12], [-2.77, 13.7, 16.12], [2.77, 9.79, 16.12], [-4.57, 14.25, 16.36], [-2.91, 3.82, 16.48], [-0.96, 2.02, 16.72], [-7.76, 7.25, 17.31], [-2.91, 12.46, 17.55], [-0.14, 11.12, 17.72], [2.23, 9.45, 17.91], [-3.89, 7.28, 18.07], [-1.64, 8.8, 18.32], [-6.08, 5.64, 18.9], [-3.73, 4.41, 19.15], [-4.41, 14.14, 19.26], [1.38, 7.83, 19.51], [-4.15, 11.74, 19.51], [-2.77, 7.83, 19.51], [0.0, 11.74, 19.51], [-1.12, 1.51, 19.75], [-1.8, 11.25, 19.87], [0.54, 10.02, 20.11], [-3.89, 6.86, 20.7], [-1.64, 8.37, 20.94], [-7.76, 6.21, 21.1], [-5.4, 4.54, 21.3], [-2.63, 3.2, 21.46], [2.23, 8.4, 21.71], [-4.66, 13.68, 22.26], [-2.74, 11.85, 22.45], [-0.91, 1.4, 22.59], [-1.28, 9.95, 22.66], [-4.27, 6.07, 22.92], [-2.7, 1.95, 22.88], [-2.87, 13.69, 22.87], [1.04, 10.29, 23.2], [-8.51, 7.73, 23.26], [-6.61, 5.9, 23.5], [-2.17, 3.29, 24.12], [2.76, 8.47, 24.26], [-2.97, 7.23, 24.58], [-3.38, 13.32, 24.65], [-1.16, 11.13, 24.78], [-4.58, 4.96, 25.13], [-3.31, 9.55, 25.83], [-1.1, 8.11, 26.32], [1.07, 10.24, 26.02], [-3.98, 11.68, 27.03], [-7.21, 7.47, 25.7], [-0.13, 11.72, 26.26], [-2.99, 7.78, 26.4], [-6.93, 5.28, 26.54], [-4.84, 7.52, 26.67], [-2.58, 6.04, 26.96], [-1.22, 10.59, 27.37], [-4.72, 4.38, 27.78], [-2.81, 8.43, 28.23], [-2.7, 8.64, 46.45], [-6.43, 5.62, 46.27], [-5.7, 10.85, 46.53], [-5.57, 13.92, 45.34], [-2.59, 6.76, 45.59], [-1.06, 11.45, 45.68], [1.26, 3.19, 45.49], [2.37, 9.33, 45.58], [-6.61, 8.81, 45.5], [-3.01, 10.22, 44.95], [3.61, 5.65, 44.64], [-4.71, 5.65, 44.98], [-0.48, 2.41, 44.55], [0.15, 7.12, 44.39], [0.6, 11.1, 43.93], [-8.12, 11.26, 44.13], [5.27, 7.82, 43.98], [-3.29, 8.07, 43.8], [-8.24, 6.15, 44.05], [-1.14, 5.27, 43.31], [2.98, 7.2, 43.02], [-1.44, 10.34, 43.0], [1.21, 2.36, 42.84], [-5.29, 7.11, 42.9], [-4.85, 11.8, 42.65], [-9.92, 8.02, 42.0], [-1.75, 8.17, 42.01], [-5.33, 4.83, 42.13], [2.59, 5.02, 42.03], [-2.34, 2.67, 41.94], [-6.17, 9.94, 41.63], [-1.91, 11.87, 41.23], [4.61, 7.19, 41.17], [-3.77, 7.12, 41.13], [0.68, 3.9, 41.1], [1.16, 8.55, 40.75], [-3.83, 4.88, 40.25], [-6.82, 12.84, 40.24], [0.71, 1.64, 40.25], [-2.35, 9.67, 40.24], [-7.36, 7.27, 40.23], [-0.18, 6.73, 39.71], [4.11, 8.71, 39.39], [-0.4, 11.84, 39.36], [2.28, 3.94, 39.31], [-4.34, 8.54, 39.28], [-3.86, 13.19, 38.94], [-8.85, 9.53, 38.43], [-0.76, 9.66, 38.43], [-4.31, 6.28, 38.43], [3.7, 6.48, 38.43], [-1.3, 4.09, 38.42], [-5.2, 11.38, 37.9], [-6.44, 5.53, 37.57], [0.11, 0.83, 37.54], [-2.74, 8.58, 37.5], [1.71, 5.36, 37.47], [2.19, 10.01, 37.12], [-2.8, 6.35, 36.61], [-5.78, 14.3, 36.61], [1.74, 3.1, 36.61], [-1.32, 11.13, 36.61], [-6.32, 8.73, 36.6], [0.85, 8.19, 36.08], [-0.39, 2.34, 35.75], [-4.9, 5.47, 35.72], [3.31, 5.4, 35.68], [-3.3, 10.01, 35.65], [-8.36, 6.83, 35.3], [-7.81, 10.99, 34.8], [0.27, 11.12, 34.79], [-3.28, 7.75, 34.8], [4.73, 7.95, 34.79], [-0.27, 5.55, 34.78], [-4.17, 12.84, 34.26], [-5.41, 6.95, 33.91], [1.17, 2.28, 33.9], [-1.7, 10.05, 33.84], [2.78, 6.84, 33.86], [-2.27, 3.71, 33.49], [-1.84, 7.78, 32.99], [-10.24, 7.89, 33.0], [2.79, 4.57, 32.95], [-5.85, 4.78, 32.96], [-5.29, 10.22, 33.02], [1.97, 9.69, 32.46], [0.66, 3.81, 32.16], [-3.87, 6.96, 32.17], [4.39, 6.92, 32.08], [-2.19, 11.46, 31.93], [-7.4, 8.3, 31.61], [-6.78, 12.53, 31.12], [-4.29, 4.87, 30.9], [-2.2, 9.09, 31.06], [0.31, 1.56, 31.11], [0.8, 7.1, 31.34], [-8.71, 6.49, 30.52], [-4.46, 8.44, 30.38], [2.13, 3.73, 30.17], [-0.51, 11.2, 30.35], [3.79, 8.34, 30.28], [-1.12, 5.37, 30.04], [-0.6, 9.25, 29.47], [-9.29, 9.33, 29.43], [3.52, 6.21, 29.54], [-4.8, 6.51, 29.59], [-4.46, 11.39, 29.46], [-2.07, 3.37, 28.95], [1.62, 5.57, 28.75], [-0.17, 0.57, 28.39]], "largest_force_eV_per_A": 0.054}, "notes_on_the_results": {"warnings": ["The slab of AgSbF₆ carries a field, by which its levels are put 0.14 eV lower at the interface than in its middle. The values are less sure for that.", "AgSbF₆'s bare levels, and so the dipole, are those of its partly filled plane, and may be far from a real surface's. So may the line-up, where the crystals hardly bond.", "The slab of La₄O₄Se₃ carries a field, by which its levels are put 0.14 eV higher at the interface than in its middle. The values are less sure for that.", "La₄O₄Se₃'s bare levels, and so the dipole, are those of its partly filled plane, and may be far from a real surface's. So may the line-up, where the crystals hardly bond.", "In r²SCAN's narrower gaps the two crystals' bands overlap, so charge that passes between them may make the offsets too small.", "The joined cell has rearranged, moving an atom of F in AgSbF₆ by 4.5 Å, and another search could end elsewhere.", "The crystals have begun to react or mix, and the values include that. These atoms have lost at least half of their shortest bonds to their own crystal, and are bonded to the other: 1 F of AgSbF₆ (from Sb to La).", "Alone, the slab of La₄O₄Se₃ has rearranged, moving an atom of Se by 3.0 Å. Its bare levels are that slab's, and the work is measured against it.", "AgSbF₆ relaxed to a volume 6% under that of the measured structure from which it started."]}, "run_times": ["structure search with the learned potential PET-MAD and D3 (302 atoms): 1,796 s on 16 vCPUs (AMD EPYC).", "r²SCAN+rVV10 potentials and edges of a bulk crystal in our DFT code, 2 runs (11 to 32 atoms): 9 s each on 16 vCPUs (AMD EPYC).", "HSE06 band edges of a bulk crystal in our DFT code (32 atoms): 10 s on 60 vCPUs (AMD EPYC).", "HSE06 band edges of a bulk crystal in our DFT code (11 atoms): 18 s on 16 vCPUs (AMD EPYC).", "r²SCAN+rVV10 relaxation of a slab in our DFT code, 3 runs (110 to 302 atoms): 234 to 3,874 s each on 16 vCPUs (Intel Xeon).", "r²SCAN+rVV10 single point of a slab in our DFT code, 3 runs (110 to 302 atoms): 128 to 1,237 s each on 16 vCPUs (Intel Xeon)."]}